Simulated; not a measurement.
{"formula": "Bi3Al5O12", "space_group": "Ia-3d", "property": "refractive index and optical absorption", "method": {"name": "r²SCAN with spin–orbit coupling, by independent particles, with the shift that would give HSE06's gap without the coupling, and without excitons, local fields or phonons", "program": "dft", "known_error": "In our tests it missed 15 measured gaps of compounds of Tl, Pb or Bi by 0.4 eV on average, mostly too low, and eight refractive indices were 4% too high."}, "notes": ["Each transition is smeared by 0.1 eV, which limits how well an onset is placed.", "The remaining notes are on the crystal's structure and ground state.", "With spin–orbit coupling a gap in r²SCAN is usually too narrow, so it needn't be nearer the real one than the gap without."], "caution": "The crystal's structure or ground state is in some doubt; see the notes after the results.", "structure": {"cell": {"a": 12.269}, "sites": [["Bi", "24c", 0.125, 0, 0.25], ["Al", "16a", 0, 0, 0], ["Al", "24d", 0.375, 0, 0.25], ["O", "96h", 0.0343, 0.0464, 0.6468]], "relaxed_in": "r²SCAN", "starting_structure": "a calculated one from the Alexandria database"}, "values": {"refractive_index_at_long_wavelengths": 2.16, "electronic_permittivity": 4.68, "refractive_index_at_589_nm": 2.24, "abbe_number": 20, "onset_of_direct_absorption_at_1_per_μm_eV": 3.99, "onset_above_band_gap_eV": 0.16, "onset_of_direct_absorption_at_10_per_μm_eV": 4.16, "direct_absorption_at_589_nm_per_μm": 0, "efficiency_of_an_ideal_solar_cell_0.5_μm_thick_by_direct_absorption_percent": 0.0}, "ground_state": {"method": "r²SCAN", "program": "dft", "energy_above_hull_meV_per_atom": 59, "magnetic_order": "none"}, "notes_on_the_results": {"notes": ["Every transition is moved up by 0.72 eV, which without the coupling would make the least direct gap 4.59 eV, as in HSE06. The coupling narrows r²SCAN's least direct gap by 0.61 eV, to 3.26 eV, which the shift makes 3.99 eV. It narrows r²SCAN's band gap by 0.53 eV, and the same change turns the 4.36 eV in HSE06 into 3.83 eV.", "Up to 11 eV, the mean ε₂, smoothed by 0.1 eV, has peaks of 4.1 at 4.6 eV, 5.6 at 6.0 eV, 4.9 at 7.1 eV and 5.8 at 8.1 eV.", "Without the coupling, by the same functional and shift, absorption would reach 1 per μm at 4.59 eV, which is 0.23 eV above its band gap of 4.36 eV; the index at 589 nm would be 2.16; the Abbe number would be 27.1; a film's efficiency would be 0.0%.", "The remaining notes are on the crystal's structure and ground state.", "The ground state's band edges weren't searched for again with spin–orbit coupling, so its gap with that may be too wide.", "Without spin–orbit coupling, a wide gap in r²SCAN of an oxide of Bi is typically within about 10% of the measured edge of absorption."]}, "run_times": {"this_property": ["r²SCAN single point (80 atoms, 3×3×3 k-mesh): 10 s on 16 vCPUs (AMD EPYC).", "HSE06 single point with band energies (80 atoms, 2×2×2 k-mesh, bands at 1 k-point): 29 s on 32 vCPUs (AMD EPYC).", "r²SCAN+SOC single point with band energies (80 atoms, 3×3×3 k-mesh, with a search for the band edges over many further k-points): 58 s on 16 vCPUs (AMD EPYC).", "r²SCAN+SOC single point with independent-particle optics (80 atoms, 3×3×3 k-mesh, 12×12×12 k-mesh for the optics, 948 bands): 33 min on 16 vCPUs (AMD EPYC).", "r²SCAN single point with independent-particle optics, 2 runs (80 atoms, 3×3×3 k-mesh, 474 bands): 54 s (k·p interpolation between the k-points) and 3.8 min (12×12×12 k-mesh for the optics) on 16 vCPUs (AMD EPYC).", "Together these used 11 vCPU-hours."]}}